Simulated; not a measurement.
{"formula": "K5TaO5", "space_group": "C2/c", "property": "effective masses", "method": {"name": "r²SCAN without spin–orbit coupling or phonons, as the bare bands' conductivity masses, averaged over each edge's carriers at 300 K", "program": "The DFT code and BoltzTraP2 26.3.1", "known_error": "We have no test on bands as narrow as its holes', whose masses depend strongly on the functional, and whose real carriers often hop as small polarons, while in our tests the electrons' masses of 12 semiconductors were 8% off HSE06's."}, "notes": ["A carrier's mass is the harmonic mean over directions.", "The distance to the next band is the least at one k-point, among the states within 0.1 eV of the edge.", "Values are capped at 50 mₑ. A heavier mass is only rough, and the interpolation's noise can make it far too light.", "Coordinates of k are in the reciprocal axes of the conventional cell.", "The remaining notes are on the crystal's structure and ground state.", "In a wide-gap oxide of Ti, V, Nb, Ta, Mo or W, the gap in r²SCAN is typically 0 to 15% below the measured edge of absorption, by our tests."], "values": {"electron_mass_mₑ": 0.58, "electron_masses_by_direction_mₑ": {"at 4° from [10−1]": 0.62, "across that direction": 0.56}, "electron_density_of_states_mass_mₑ": 0.57, "effective_density_of_conduction_states_at_300_K_per_cm3": 1.1e+19, "conduction_bottom_at": "Γ", "distance_to_the_next_conduction_band_eV": 0.86, "hole_mass_mₑ": 21, "hole_masses_by_direction_mₑ": {"at 15° from [10−1]": 8.3, "at 11° from [101]": "over 50", "along b": "over 50"}, "hole_density_of_states_mass_mₑ": 24, "effective_density_of_valence_states_at_300_K_per_cm3": 3e+21, "valence_top_at": "near k = (0.55, 0.02, −0.58)", "distance_to_the_next_valence_band_eV": 0.0}, "structure": {"cell": {"a": 6.88, "b": 11.465, "c": 10.866, "beta": 108.07}, "sites": [["K", "4e", 0, 0.0641, 0.25], ["K", "8f", 0.108, 0.138, 0.5433], ["K", "8f", 0.1274, 0.404, 0.0948], ["Ta", "4e", 0, 0.652, 0.25], ["O", "4e", 0, 0.8195, 0.25], ["O", "8f", 0.1539, 0.3508, 0.6205], ["O", "8f", 0.2179, 0.4327, 0.8714]], "relaxed_in": "r²SCAN", "starting_structure": "a calculated one from the Open Quantum Materials Database"}, "ground_state": {"method": "r²SCAN", "program": "dft", "energy_above_hull_meV_per_atom": 0, "magnetic_order": "none"}, "notes_on_the_results": {"notes": ["Holes, whose edge lies at a point near k = (0.55, 0.02, −0.58): 8.34 mₑ at 15° from [10−1], 76 at 11° from [101] and 110 along b, with a harmonic mean of 21.1. Their density-of-states mass, with all bands and valleys, is 24.0 mₑ. At the edge's own wavevector, the next band lies 0.04 eV lower. Among the states within 0.1 eV of the edge, that vertical distance falls to zero.", "The interpolation failed our checks on a uniform k-mesh of 135 points, so these masses are from one of 375, with any finer points near the band edges."]}, "run_times": {"this_property": ["r²SCAN single point with band energies, 11 runs (22 atoms, 24 k-points): from 7 s (bands at 42 k-points) to 1.9 min (bands at 320 k-points) on 16 vCPUs, summing to 7.0 min.", "r²SCAN single point with band energies, 2 runs (22 atoms, 24 k-points, bands at 1 k-point): 15 to 28 s each on 4 vCPUs (Intel Xeon).", "BoltzTraP2, band interpolation and Boltzmann transport (22 atoms, 11 bands, 511 irreducible k-points): 9 s on 4 vCPUs (AMD EPYC).", "BoltzTraP2, band interpolation and Boltzmann transport (22 atoms, 11 bands, 1,640 irreducible k-points): 95 s on 32 vCPUs (Intel Xeon).", "Together these used 2.8 vCPU-hours."]}}